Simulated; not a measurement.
{"formula": "Bi2CrO6", "space_group": "Aea2", "property": "electronic permittivity and Born charges", "method": {"name": "HSE06 perturbation theory, with the ions held, on the structure from r²SCAN", "program": "dft", "known_error": "In our tests of HSE06 on 19 crystals without moments, the electronic permittivity was typically 2% from the measured one, and at worst 35% too low."}, "notes": ["The indices and the reflectance, at normal incidence, hold well below the gap and above the vibrations, and the polarisability is by Clausius and Mossotti's relation. A single permittivity is a mean over directions, and the single index and the reflectance follow from the mean electronic permittivity. The principal indices are listed lowest first, and the birefringence is their spread.", "Tensors have x along a and y in the plane of a and b, and a Born tensor is that of the atom at its site's listed position, with a row for each direction of the field. An element's sites are numbered in the structure's order.", "The structure's stability wasn't tested in HSE06.", "The values leave out spin–orbit coupling.", "The remaining notes are on the crystal's structure and ground state.", "The gap in r²SCAN is typically 20 to 30% too narrow, by our tests."], "values": {"electronic_permittivity": 5.85, "refractive_index": 2.42, "principal_refractive_indices": [2.384, 2.386, 2.482], "birefringence": 0.097, "reflectance_below_the_gap": 0.172, "electronic_polarisability_Å3_per_formula_unit": 18.4, "electronic_permittivity_tensor": [[5.68, 0, 0], [0, 6.16, 0], [0, 0, 5.69]], "born_charges_e": [{"site": "Bi", "mean": 5.08, "tensor": [[5.17, -0.02, 0.68], [-0.26, 4.9, 0.02], [-0.26, -0.1, 5.18]]}, {"site": "Cr", "mean": 4.76, "tensor": [[4.34, 0.33, 0], [0.16, 5.7, 0], [0, 0, 4.25]]}, {"site": "O1", "mean": -2.43, "tensor": [[-2.0, -1.45, -0.46], [-1.48, -3.07, -1.65], [-0.3, -1.38, -2.22]]}, {"site": "O2", "mean": -1.92, "tensor": [[-1.99, 1.14, 0.69], [1.23, -1.94, -1.12], [0.76, -1.19, -1.83]]}, {"site": "O3", "mean": -3.11, "tensor": [[-3.35, 0.47, -0.06], [0.38, -2.74, -0.52], [-0.27, -0.35, -3.26]]}]}, "structure": {"cell": {"a": 5.766, "b": 15.079, "c": 5.73}, "sites": [["Bi", "8b", 0.0161, 0.1693, 0], ["Cr", "4a", 0, 0, 0.5092], ["O", "8b", 0.1426, 0.0769, 0.6622], ["O", "8b", 0.1708, 0.4399, 0.8475], ["O", "8b", 0.2296, 0.248, 0.2776]], "relaxed_in": "r²SCAN", "starting_structure": "a guess, made by putting other elements into another crystal's structure, and relaxing or resizing it with learned potentials"}, "ground_state": {"method": "r²SCAN", "program": "dft", "energy_above_hull_meV_per_atom": 24, "magnetic_order": "none"}, "run_times": {"this_property": ["HSE06 single point (18 atoms, 3×3×3 k-mesh): 27 s on 16 vCPUs (Intel Xeon).", "HSE06 DFPT permittivity and Born charges with their ground state (18 atoms, 3×3×3 k-mesh, further k-points of its own for the field's response): 1.9 min on 16 vCPUs (Intel Xeon).", "Together these used 38 vCPU-minutes."]}}